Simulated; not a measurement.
{"property": "capture of carriers at a defect's level", "host": "α-quartz SiO₂", "formula": "SiO2", "space_group": "P3_221", "defect": "S on a site of O next to a vacancy of O", "symbol": "S_O–v_O", "level": "(-1/-2)", "method": "Every value is calculated by DFT, and not measured, in our plane-wave PAW DFT code. Each is under its method's name: the screened hybrid HSE06; DD-r²SCAN, which is r²SCAN with a share of 1/ε∞ = 0.417 of unscreened exact exchange; the middle-range hybrid HISS; or plain r²SCAN, whose gap is too narrow. The cell has 144 sites, on r²SCAN's lattice, with one mean-value k-point and smooth cutoffs centred on 510 eV (HSE06 and HISS) and 540 eV (DD-r²SCAN and r²SCAN). Each charge's start came from a search of many sites, shapes and spins in r²SCAN and HSE06, on an earlier build. HSE06 relaxed those starts. To find two states that a downhill path joins, one charge's structure is then given the other charge and relaxed. Each method relaxed both states at those spins, and followed each along the line through the minima, with closed shells kept unpolarised. Lower electronic states were searched for at both minima's structures, and not at the other points. The points take a looser SCF tolerance than the default, which moved a test's energy by under 0.2 meV. Where the carrier leaves its orbital on the defect, the difference of the two curves is extended as a straight line. Levels have Kumagai and Oba's correction (Phys. Rev. B 89, 195205), and count from that method's own band edges. The ions beyond the cell are added, as a second vibration that a point charge displaces, to the relaxation energies, Huang–Rhys factors, light, barriers and cross-sections. Cross-sections follow Alkauskas, Yan and Van de Walle (Phys. Rev. B 90, 075202), on each method's anharmonic curves. All take HSE06's electron–phonon coupling with the bands within 26 meV of the edge, uncorrected for the cell's charge, and a point charge's Sommerfeld factor at HSE06's harmonic mean mass. That analysis is by our own code. There is no spin–orbit coupling, dispersion term, vibrational entropy or narrowing of the gap by vibrations.", "lab_check": {"result": "This kind missed most of the marks that were set before it was compared with measurements. Only its levels passed. The figures are HSE06's, mostly for Si, Ge and GaN, and no gate oxide or silicon nitride was checked.", "levels": "Passed in HSE06 and DD-r²SCAN, and missed in the other two. 55 of 57 were found, and missed by 0.13 eV on average (10% of the gap), and by up to 0.67. DD-r²SCAN's missed by 0.13, HISS's by 0.18 and r²SCAN's by 0.28. Differences within a host missed by 0.14 eV, which is 90% of their mean size, though those over 0.2 eV had the right sign in 93% of pairs. The only three in oxides (Ga₂O₃ and ZnO) were all about 0.4 eV too shallow (34 to 71% of their depth). HSE06's gaps of GaN and AlN are 8% too narrow, and the other hybrids' 5 to 16% too wide. Oxides' gaps may be further off.", "relaxation_energies": "Missed. 20 were too large by 0.17 eV on average (53% of the measured mean), as an offset and not a factor, and the other hybrids' were larger still. In GaN about 0.07 eV of that comes from how the measured ones are defined. Changes within a host were good to 28%, and those over 0.1 eV had the right sign in 96% of pairs. Ten phonon energies were 37% too low, largely as they leave out the ions beyond the cell.", "light": "Missed. All 16 energies were too low, by 0.45 eV on average (17%; DD-r²SCAN's missed by 12% and HISS's by 11%) and by up to 1.3 in ZnO, though changes over 0.2 eV within a host all had the right sign. Ten widths in GaN were within 11% on average, but their order was unreliable.", "cross_sections": "Missed badly. 30 of 44 got a value. The 16 that release under three times their relaxation energy were off by a median factor of 10, and by up to 10⁵. The other 14 were off by a median factor of about 6,000, and by up to 10¹⁰ or more, nearly all too low, as were all 7 at attractive centres.", "barriers": "Missed. The cross-sections' own had a value for only 11, which missed by 0.02 eV on average, or as much as their size. Of the 16 classical barriers on the curves, 8 were under 0.1 eV, and the rest were 0.12 to 2.3 eV. So a high barrier or a small cross-section here doesn't show that the real capture is slow."}, "known_error": "A random sample, of 69 levels of 25 defects, was repeated in HSE06 in a cell about twice as large, at one k-point. In gaps over 2 eV the levels moved by 0.3% of the gap on average, the relaxation energies by 1.5% of their mean and the barriers by 5% of theirs. In narrower gaps those were 1.3%, 7% and 27%, the last mostly in a few cases. Cross-sections typically moved under twofold, but at worst by over 10⁵ (in Ge). By the later, fuller set of those repeats, about one in nine distances between the minima, and one in seven Huang–Rhys factors, moved by 10% or more. Searching 26 crossings in all coordinates changed their barriers by about 20% of their mean, and lowered 5 by over 0.1 eV. In a small cell, VASP's HSE06 repeated 172 sums of the two relaxation energies to 0.3% of their mean in the wider gaps, and to 0.5% in the narrower. In one more it ended in another electronic state, and was 55% higher. A barrier that rests on an extended curve is rough. Searching 61 defects again, with three times the random moves, found a lower state at 7 of their 183 stable charges (4%).", "definitions": "Q is the mass-weighted distance along the straight line from the higher charge's minimum (x = 0) to the lower's (x = 1). A charge's relaxation energy is its energy at the other's structure above its own minimum. Its phonon energy is from the cell's curvature along Q about that minimum, and its Huang–Rhys factor counts the phonons in its relaxation. A barrier on the curves is the least classical energy at which the two states meet, with the carrier at its band's edge. Tunnelling or a crossing off the line can make a real activation energy far lower, and a repulsive centre's field adds to it. Marcus's is (released − λ)²/4λ, for the mean relaxation energy λ, where the two are within twofold. A capture is inverted if it releases more than the final charge's relaxation energy. Light's energies are vertical ones, between the level and that band's edge. They're given where they lie in the gap and both charges keep the carrier on the defect, and don't show that it glows. A width is at half height, for a Gaussian. It takes one vibration along the line for all those in the cell, and so is narrower than they would give wherever soft and stiff ones both take part. A cross-section is for direct capture by many phonons alone, into one final structure, and is the coefficient over √(3kT/m), with the density-of-states mass. It leaves out capture through excited or hydrogen-like states, other vibrations, Auger capture and light, so a real one can be far larger. The carrier is taken to be in its band, though many oxides trap holes by themselves. A host's atom between the sites, with an empty site beside it, has sometimes just swung aside by about 1 Å, with its bonds whole. A small v is a vacancy.", "notes_with_values_in_HSE06_unless_they_name_another_method": ["Some of these results are doubtful; see the notes after them."], "band_gap_eV": {"HSE06": 7.82, "DD-r²SCAN": 10.58, "HISS": 8.97, "r²SCAN": 6.61}, "level_above_valence_band_eV": {"HSE06": 6.87, "DD-r²SCAN": 9.01, "HISS": 7.83, "r²SCAN": 6.11}, "distance_between_the_minima_u½Å": {"HSE06": 9.93, "DD-r²SCAN": 11.06, "HISS": 10.73, "r²SCAN": 9.95}, "longest_move_of_an_atom_Å": {"HSE06": 0.93, "DD-r²SCAN": 1.03, "HISS": 1.0, "r²SCAN": 0.93}, "part_of_each_relaxation_energy_from_ions_beyond_the_cell_eV": 0.33, "states": [{"charge": -1, "net_spin_μB": 1, "structure_in_HSE06": "One S lies 0.99 Å from a 2-fold site of O, with 2 Si at 2.05 to 2.29 Å. A 2-fold site of O is empty, 2.61 Å from the S. Of the host's other atoms, these have drawn together: Si–Si from 3.06 to 2.42 Å.", "relaxation_energy_eV": {"HSE06": 2.95, "DD-r²SCAN": 3.4, "HISS": 3.3, "r²SCAN": 2.86}, "phonon_energy_meV": {"HSE06": 24, "DD-r²SCAN": 25, "HISS": 25, "r²SCAN": 23}, "Huang_Rhys_factor": {"HSE06": 110.0, "DD-r²SCAN": 130.0, "HISS": 120.0, "r²SCAN": 110.0}}, {"charge": -2, "net_spin_μB": 0, "structure_in_HSE06": "One S lies between the sites, with 4 Si at 2.22 to 2.83 Å and 2 O at 2.56 to 2.83 Å. A 2-fold site of O is empty, 1.84 Å from the S. A 2-fold site of O is empty, 2.11 Å from the S. The two empty sites are 3.56 Å apart. Of the host's other atoms, these have drawn together: Si–Si from 3.06 to 2.42 Å and Si–Si from 3.06 to 2.47 Å.", "relaxation_is_a_rough_one_from_an_extended_curve_in": "r²SCAN", "relaxation_energy_eV": {"HSE06": 2.22, "DD-r²SCAN": 2.3, "HISS": 2.35, "r²SCAN": 2.03}, "phonon_energy_meV": {"HSE06": 26, "DD-r²SCAN": 27, "HISS": 27, "r²SCAN": 25}, "Huang_Rhys_factor": {"HSE06": 75.0, "DD-r²SCAN": 74.0, "HISS": 77.0, "r²SCAN": 70.0}}], "electron_capture": {"reaction": "S_O–v_O(-1) + e⁻ → S_O–v_O(-2)", "centre": "repulsive", "energy_released_eV": {"HSE06": 0.95, "DD-r²SCAN": 1.57, "HISS": 1.14, "r²SCAN": 0.49}, "Marcus's_barrier_eV": {"HSE06": 0.26, "DD-r²SCAN": 0.14, "HISS": 0.25, "r²SCAN": 0.39}, "absorbed_light_that_frees_the_carrier_eV": {"HSE06": 3.9, "DD-r²SCAN": 4.96, "HISS": 4.45, "r²SCAN": 3.35}, "doubts_on_the_cross_section": "A point charge overstates the repulsion of so heavy or weakly screened a carrier.", "direct_multiphonon_cross_section_at_300_K_cm²": {"HSE06": "under 1e-24", "DD-r²SCAN": 3.4e-22, "HISS": "under 1e-24", "r²SCAN": "under 1e-24"}, "in_HSE06": {"coupling_eV_per_u½Å": 0.042, "coupling_taken_at": "S_O–v_O(-2)", "Sommerfeld_factor_at_300_K": 3.5e-05}}, "hole_capture": {"reaction": "S_O–v_O(-2) + h⁺ → S_O–v_O(-1)", "centre": "attractive", "energy_released_eV": {"HSE06": 6.87, "DD-r²SCAN": 9.01, "HISS": 7.83, "r²SCAN": 6.11}, "barrier_rests_on_an_extended_curve_in": "HSE06, DD-r²SCAN and HISS", "barrier_on_the_curves_eV": {"HSE06": "over 2.5", "DD-r²SCAN": "over 2.5", "HISS": "over 2.5", "r²SCAN": "not found, as too few points count"}, "Marcus's_barrier_eV": {"HSE06": 1.78, "DD-r²SCAN": "over 2.5", "HISS": 2.22, "r²SCAN": 1.38}, "emitted_light_eV": {"HSE06": 3.92, "DD-r²SCAN": 5.62, "HISS": 4.53, "r²SCAN": 3.26}, "its_width_at_0_K_eV": {"HSE06": 0.54, "r²SCAN": 0.54}, "doubts_on_the_cross_section": "An attractive centre often captures much faster through its hydrogen-like states.", "direct_multiphonon_cross_section_at_300_K_cm²": {"HSE06": "under 1e-24", "DD-r²SCAN": "under 1e-24", "HISS": "under 1e-24"}, "in_HSE06": {"coupling_eV_per_u½Å": 0.014, "coupling_taken_at": "S_O–v_O(-1)", "Sommerfeld_factor_at_300_K": 130.0}}, "agreement_between_methods": {"the_level_lies": {"in the gap's upper half": "HSE06, DD-r²SCAN, HISS and r²SCAN"}, "the_lower_barrier_on_the_curves_is": {"the electron's": "HSE06, DD-r²SCAN and HISS"}, "the_electron's_capture_is": {"not inverted": "HSE06, DD-r²SCAN, HISS and r²SCAN"}, "the_hole's_capture_is": {"inverted": "HSE06, DD-r²SCAN, HISS and r²SCAN"}, "range_of_λ_among_the_hybrids_as_percent_of_its_mean": 10}, "atoms_in_HSE06": {"orbital_that_takes_the_carrier": "By Löwdin's projections at x = 0.5 and one k-point, which can make like atoms differ, it has 26% on Si4 (mostly p), 25% on S1 (mostly p), 17% on Si3 (mostly p), 6% on Si1 (mostly p) and 6% on O3 (mostly p), and 1% on the half of the atoms that is furthest from the defect.", "bonds_and_near_distances_that_change_most_Å_from_-1_to_-2": ["Si1–S1 3.055 → 2.216", "Si3–S1 2.054 → 2.831", "Si3–Si4 3.168 → 2.419", "Si5–S1 3.098 → 2.374", "Si4–S1 2.285 → 2.394", "Si5–O4 1.625 → 1.701"], "shortest_distances_between_a_vacancy's_neighbours_Å": ["Si–Si 2.42 → 2.47 (3.06 in the perfect crystal)"], "columns": "atom | place at x = 0, in Å from the defect's middle | move to x = 1, in Å | moments at x = 0 and 1, in μB | Bader charges likewise", "nearest_atoms": ["S1 | 1.08 0.67 -0.30 | -0.88 0.11 -0.27 | 0.21 0.00 | -1.39 -1.40", "Si1 | -1.78 -0.34 -0.70 | 0.00 0.13 -0.01 | 0.03 0.00 | 2.53 2.88", "Si2 | -0.64 -1.97 0.68 | -0.12 0.06 0.08 | 0.02 0.00 | 2.47 2.09", "Si3 | 2.85 -0.20 -0.86 | 0.09 0.29 0.23 | 0.05 0.00 | 3.22 2.33", "O1 | -2.62 0.74 0.18 | -0.21 0.02 -0.04 | 0.00 0.00 | -1.68 -1.68", "Si4 | 2.10 2.26 0.99 | -0.17 -0.41 -0.29 | 0.41 0.00 | 2.52 2.64", "O2 | -1.24 0.48 -2.03 | -0.46 0.04 -0.25 | 0.02 0.00 | -1.69 -1.66", "Si5 | -0.62 1.86 -2.61 | -0.03 -0.09 0.05 | 0.00 0.00 | 3.35 3.28", "O3 | 3.41 2.86 1.85 | -0.06 -0.49 -0.38 | 0.10 0.00 | -1.68 -1.67", "O4 | -1.64 2.45 -3.72 | 0.13 -0.07 -0.17 | 0.00 0.00 | -1.68 -1.67"]}, "curves_in_HSE06": {"columns": "x | Q in u½Å | the cell's energy in eV above its own minimum, of S_O–v_O(-1) | of S_O–v_O(-2). Brackets mark a point that the curve leaves out, as one charge's electrons are changing their state there or before it, and a dash one that wasn't obtained.", "points": ["-0.56 | -5.59 | 2.598 | (4.542)", "-0.42 | -4.15 | 1.403 | (3.457)", "-0.28 | -2.78 | 0.612 | (2.709)", "-0.16 | -1.54 | 0.181 | (2.242)", "0.00 | 0.00 | 0.000 | 1.883", "0.12 | 1.24 | 0.096 | 1.700", "0.25 | 2.48 | 0.337 | 1.524", "0.38 | 3.72 | 0.654 | 1.297", "0.50 | 4.96 | 1.001 | 1.006", "0.62 | 6.20 | 1.363 | 0.677", "0.75 | 7.44 | 1.739 | 0.356", "0.88 | 8.69 | 2.147 | 0.105", "1.00 | 9.93 | 2.619 | 0.000", "1.15 | 11.42 | (3.069) | 0.210", "1.25 | 12.39 | – | 0.633", "1.35 | 13.44 | – | 1.435", "1.46 | 14.46 | – | 2.637"]}, "host_crystal": {"primitive_cell_Å": ["4.9192 0.0000 0.0000", "-2.4596 4.2602 0.0000", "0.0000 0.0000 5.4160"], "supercell_matrix": [[-2, 1, 0], [-2, -3, 0], [2, 1, 2]], "nearest_image_Å": 13, "means_over_directions_in_r²SCAN": {"optical_permittivity": 2.4, "static_permittivity": 4.5, "mean_longitudinal_optical_phonon_meV": 124}, "masses_of_one_band_and_valley_in_HSE06": {"electron": {"density_of_states": 0.49, "harmonic_mean": 0.49}, "hole": {"density_of_states": 4.2, "harmonic_mean": 3.0}}}, "notes_on_the_results": {"notes_with_values_in_HSE06_unless_they_name_another_method": ["This S_O–v_O(-1) lies 0.84 eV above the lowest that was found at that charge, and so is metastable. The level between the two charges' lowest states is at 7.71 eV from the valence band's edge.", "The search for starts, in HSE06 or r²SCAN, met a state well under its own lowest S_O–v_O(-1), at this charge or another, in which the host had rearranged further or another defect had formed. That state wasn't taken as a start.", "In S_O–v_O(-1) the parts have moved apart.", "In S_O–v_O(-2), S has left its site.", "The search for starts, in HSE06 or r²SCAN, met a state well under its own lowest S_O–v_O(-2), at this charge or another, in which the host had rearranged further or another defect had formed. That state wasn't taken as a start.", "In HSE06, DD-r²SCAN, HISS and r²SCAN an atom moves by over 0.6 Å, so one straight vibration describes the change only roughly.", "In DD-r²SCAN and HISS the carrier changes its orbital on the defect between the minima. The curves keep to one orbital, so barriers beyond that change are less sure.", "A level that involves a strongly relaxed state can depend on the cell. "]}, "run_times": ["HSE06 relaxation and search for lower electronic states in our DFT code, 4 runs (143 atoms): 15 to 29 s each on one H200.", "HSE06 in our DFT code: both charges' relaxations, the points of both curves, and the searches for lower electronic states (143 atoms): 122 s on one H200.", "HSE06 relaxation of the perfect supercell, and band edges in the primitive cell, in our DFT code (144 atoms): 15 s on one H200.", "HSE06 electron–phonon couplings with the band edges in our DFT code (143 atoms): 94 s on one H200.", "DD-r²SCAN in our DFT code: both charges' relaxations, the points of both curves, and the searches for lower electronic states (143 atoms): 264 s on one H200.", "DD-r²SCAN relaxation of the perfect supercell, and band edges in the primitive cell, in our DFT code (144 atoms): 14 s on one H200.", "HISS in our DFT code: both charges' relaxations, the points of both curves, and the searches for lower electronic states (143 atoms): 226 s on one H200.", "HISS relaxation of the perfect supercell, and band edges in the primitive cell, in our DFT code (144 atoms): 24 s on one H200.", "r²SCAN in our DFT code: both charges' relaxations, the points of both curves, and the searches for lower electronic states (143 atoms): 1,459 s on 32 vCPUs (Intel Xeon).", "r²SCAN relaxation of the perfect supercell, and band edges in the primitive cell, in our DFT code (144 atoms): 10 s on 32 vCPUs (AMD EPYC)."]}